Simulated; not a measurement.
{"formula": "MnCo2Ni5", "space_group": "Fmm2", "property": "magnetic moments under pressure", "method": {"name": "r²SCAN, from cells of slightly less and more volume with the shape and atoms relaxed, at 0 K", "program": "dft", "known_error": "In our tests of r²SCAN on three strongly magnetic metals, the net moment's fall with pressure was within 12% of the measured one in two of them, but three times too small in YFe₂, and in 29 crystals whose d ln m/d ln V was 1 or more, another meta-GGA found no magnetic order in half, and typically differed by a factor of two in the rest."}, "notes": ["The remaining notes are on the crystal's structure and ground state.", "r²SCAN puts the magnetic metals Cr, Fe and Co too low in energy beside many of their compounds, so one that has been made can seem unstable, most of all where that element is among its competing phases.", "r²SCAN can give a metal moments that are too large, or that the real one lacks, and can choose the wrong order."], "values": {"log_moment_slope_with_log_volume": 0.51, "hydrostatic_bulk_modulus_GPa": 198}, "structure": {"cell": {"a": 4.951, "b": 8.158, "c": 8.679}, "sites": [["Mn", "4a", 0, 0, 0], ["Co", "8c", 0, 0.241, 0.3347], ["Ni", "4a", 0, 0, 0.5014], ["Ni", "8b", 0.25, 0.25, 0.085], ["Ni", "8d", 0.2475, 0, 0.7504]], "relaxed_in": "r²SCAN", "starting_structure": "a calculated one from the Alexandria database"}, "ground_state": {"method": "r²SCAN", "program": "dft", "energy_above_hull_meV_per_atom": 47, "magnetic_order": "ferromagnetic"}, "notes_on_the_results": {"notes": ["With 2% less and more volume (steps of 0.02 in ln V), and the shape and atoms relaxed, in the same magnetic order, the pressure changes by +4.15 and −3.78 GPa, which is a bulk modulus of 198 GPa. Each 1% of volume changes a by 0.33%, b by 0.35% and c by 0.32%.", "The integral of the spin density's size, which is 1.60 μB per atom, changes by −1.08% when squeezed and by +0.97% when stretched, so d ln m/d ln V is 0.51. The net moment changes by −0.103 and +0.088 μB per formula unit."]}, "run_times": {"this_property": ["r²SCAN relaxation in a fixed cell, 6 runs (8 atoms, 960 k-points, spin-polarised): from 30 s (2 steps) to 2.2 min (4 steps) on 16 vCPUs, summing to 8.2 min."]}}